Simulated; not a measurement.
{"formula": "C14H10N4O6", "space_group": "P2_1/c", "property": "effective masses", "method": {"name": "r²SCAN+rVV10 without spin–orbit coupling or phonons, as the bare bands' conductivity masses, averaged over each edge's carriers at 300 K", "program": "The DFT code and BoltzTraP2 26.3.1"}, "notes": ["A carrier's mass is the harmonic mean over directions.", "The distance to the next band is the least at one k-point, among the states within 0.1 eV of the edge.", "Values are capped at 50 mₑ. A heavier mass is only rough, and the interpolation's noise can make it far too light.", "Coordinates of k are in the reciprocal axes of the conventional cell."], "caution": "Some of these results are doubtful; see the notes after them.", "values": {"electron_mass_mₑ": 2.5, "electron_masses_by_direction_mₑ": {"at 18° from the normal to the ab plane": 1.1, "at 18° from a": 4.0, "along b": "over 50"}, "electron_density_of_states_mass_mₑ": 6.3, "effective_density_of_conduction_states_at_300_K_per_cm3": 4e+20, "conduction_bottom_at": "zone-boundary point k = (0.5, 0, −0.5)", "distance_to_the_next_conduction_band_eV": 0.0, "hole_mass_mₑ": 9.2, "hole_masses_by_direction_mₑ": {"normal to the bc plane": 4.9, "along c": 9.1, "along b": "over 50"}, "hole_density_of_states_mass_mₑ": 9.0, "effective_density_of_valence_states_at_300_K_per_cm3": 6.7e+20, "valence_top_at": "Γ", "distance_to_the_next_valence_band_eV": 0.0}, "structure": {"cell": {"a": 4.772, "b": 9.325, "c": 14.889, "beta": 99.83}, "sites": [["C", "4e", 0.0177, 0, 0.2213], ["C", "4e", 0.0787, 0.0159, 0.3884], ["C", "4e", 0.0798, 0.5565, 0.2027], ["C", "4e", 0.1131, 0.536, 0.3659], ["C", "4e", 0.3099, 0.6514, 0.2142], ["C", "4e", 0.3415, 0.6303, 0.3755], ["C", "4e", 0.4423, 0.6887, 0.3013], ["H", "4e", 0.0408, 0.4915, 0.4249], ["H", "4e", 0.1981, 0.5718, 0.7317], ["H", "4e", 0.2866, 0.5202, 0.0505], ["H", "4e", 0.3813, 0.6992, 0.1558], ["H", "4e", 0.3824, 0.2363, 0.6875], ["O", "4e", 0.2868, 0.2283, 0.0239], ["O", "4e", 0.3328, 0.5186, 0.9003], ["O", "4e", 0.3583, 0.6404, 0.5311], ["N", "4e", 0.0691, 0.5188, 0.0424], ["N", "4e", 0.4809, 0.6695, 0.467]], "relaxed_in": "r²SCAN+rVV10", "starting_structure": "a measured one from the Crystallography Open Database"}, "ground_state": {"method": "r²SCAN+rVV10", "program": "dft", "energy_above_hull_meV_per_atom": 412, "magnetic_order": "none"}, "notes_on_the_results": {"notes": ["Electrons, whose edge lies at the zone-boundary point k = (0.5, 0, −0.5): 1.07 mₑ at 18° from the normal to the ab plane, 4.02 at 18° from a and 420 along b, with a harmonic mean of 2.54. Their density-of-states mass, with all bands and valleys, is 6.33 mₑ. Two bands meet at the edge, to within 5 meV.", "Holes, whose edge lies at Γ: 4.90 mₑ normal to the bc plane, 9.10 along c and 93 along b, with a harmonic mean of 9.24. Their density-of-states mass, with all bands and valleys, is 8.95 mₑ. At the edge's own wavevector, the next band lies 0.03 eV lower. Among the states within 0.1 eV of the edge, that vertical distance falls to zero.", "The remaining notes are on the crystal's structure and ground state.", "Its volume ends 6% smaller than in the measured structure from which it began. The calculation leaves out thermal and zero-point expansion.", "In our tests on crystals of molecules, so narrow a gap in r²SCAN+rVV10 was typically 25 to 40% narrower than HSE06's, which may itself be too narrow."], "on_the_method": {"known_error": "We have no test on crystals of molecules or on bands as narrow as its holes', whose masses depend strongly on the functional, and whose real carriers often hop as small polarons."}}, "run_times": {"this_property": ["r²SCAN+rVV10 single point with band energies, 6 runs (68 atoms, 16 k-points): from 6 s (bands at 1 k-point) to 47 s (bands at 320 k-points) on 16 vCPUs, summing to 3.1 min.", "BoltzTraP2, band interpolation and Boltzmann transport (68 atoms, 6 bands, 453 irreducible k-points): 5 s on 4 vCPUs (AMD EPYC).", "Together these used 50 vCPU-minutes."]}}